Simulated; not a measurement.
{"formula": "RbBr·H2O", "space_group": "Pmma", "property": "one free layer's structure and bands, and the energy to peel it off the crystal", "method": {"name": "r²SCAN+rVV10, with HSE06 for the gap that is marked so", "program": "dft", "known_error": "In our tests its exfoliation energies lay within the wide scatter of measurements for three crystals and 35% under the one measurement for a fourth, the gaps of 11 monolayers were on average a fifth narrower than tunnelling spectra give on a substrate (which itself narrows them), and the ionisation energies of three dichalcogenides were within 0.15 eV of the usual values on a substrate, so that with the narrow gaps their affinities came out 0.4 to 0.6 eV too large, while wide-gap BN's ionisation energy was 1.5 eV too small. Those tests were all without HSE06."}, "notes": ["The layers touch through hydrogen atoms and may be held by hydrogen bonds, which hold none of the crystals in our tests.", "The layer's values leave out spin–orbit coupling.", "The shortest contact between the crystal's layers is H–Br.", "The layer was relaxed with about 14 Å of vacuum between its images, keeping its symmetry, and wasn't tested for distortions or unstable vibrations. Its cell is converged to about 0.3% by its stress, with any steps made between relaxations in fixed cells.", "The space group and the ground state are the bulk crystal's, as are the sizes of the errors in the later notes, though their warnings about the method hold for the layer too.", "The remaining notes are on the crystal's structure and ground state.", "The gap in r²SCAN+rVV10 is typically 20 to 30% too narrow, by our tests."], "caution": "Some of these results are doubtful; see the notes after them.", "values": {"exfoliation_energy_meV_per_Å2": 34.7, "exfoliation_energy_meV_per_atom": 142, "layer_band_gap_eV": 3.76, "layer_gap_is_direct": true, "layer_valence_top_at": "Γ", "layer_conduction_bottom_at": "Γ", "layer_band_gap_hse06_eV": 4.07, "layer_ionisation_energy_eV": 4.97, "layer_electron_affinity_eV": 1.21, "layer_magnetic_order": "none", "layer_thickness_between_outermost_nuclei_Å": 5.41, "layer_strain_when_freed_percent": {"least": -2.6, "greatest": 3.8}, "layer_spacing_in_the_crystal_Å": 5.47, "shortest_contact_between_layers_Å": 2.35}, "structure": {"free_layer": {"layer_group_in_its_standard_setting": "pmma", "cell": {"a": 4.956, "b": 8.37, "gamma": 90.0}, "columns": ["element", "x", "y", "height_Å"], "atoms": [["Rb", 0.0, 0.0, 0.0], ["Rb", 0.0, 0.5, 0.0], ["O", 0.0, 0.75, -2.123], ["O", 0.0, 0.25, 2.123], ["H", 0.1541, 0.75, -2.707], ["H", 0.8459, 0.75, -2.707], ["H", 0.1541, 0.25, 2.707], ["H", 0.8459, 0.25, 2.707], ["Br", 0.5, 0.25, -0.97], ["Br", 0.5, 0.75, 0.97]], "relaxed_in": "r²SCAN+rVV10"}, "bulk_crystal": {"cell": {"a": 8.595, "b": 4.774, "c": 5.466}, "sites": [["Rb", "2a", 0, 0, 0], ["O", "2e", 0.25, 0, 0.354], ["H", "4k", 0.25, 0.1609, 0.464], ["Br", "2f", 0.25, 0.5, 0.7754]], "relaxed_in": "r²SCAN+rVV10", "starting_structure": "a calculated one, made by putting other elements into a structure from the Materials Project or the Crystallography Open Database and relaxing it with the learned potential PET-OMat"}}, "ground_state": {"method": "r²SCAN+rVV10", "program": "dft", "energy_above_hull_meV_per_atom": 35, "magnetic_order": "none"}, "notes_on_the_results": {"notes": ["Where the edges lie is less sure than the gap, since other valleys may come close.", "In HSE06, by the DFT code, at the same positions and without spin–orbit coupling, the layer's gap is 4.07 eV, direct or nearly so. The crystal's gap in HSE06 is 5.58 eV.", "The lowest empty level lies so near the vacuum's that it may be a diffuse state, which spreads out from the layer's faces. Its depth, and so the gap and the affinity, can depend much on the functional."]}, "run_times": {"this_property": ["r²SCAN+rVV10 single point, 17 runs (10 atoms): from 6 s (75 k-points) to 20 s (15 k-points, cell with vacuum) on 4 vCPUs (Intel Xeon), summing to 3.3 min.", "r²SCAN+rVV10 relaxation in a fixed cell, 6 runs (10 atoms, 15 k-points, cell with vacuum): from 16 s to 33 s (both of those: 5 steps) on 4 vCPUs (Intel Xeon), summing to 2.2 min.", "r²SCAN+rVV10 relaxation in a fixed cell, 3 runs (10 atoms, 75 k-points): from 6 s (7 steps) to 8 s (6 steps) on 16 vCPUs (Intel Xeon), summing to 22 s.", "r²SCAN+rVV10 single point with band energies (10 atoms, 15 k-points, bands at 32 k-points, cell with vacuum): 8 s on 16 vCPUs (Intel Xeon).", "r²SCAN+rVV10 single point with band energies (10 atoms, 15 k-points, bands at 8 k-points, cell with vacuum): 22 s on 4 vCPUs (Intel Xeon).", "HSE06 single point (10 atoms, 8 k-points, cell with vacuum): 14 s on 32 vCPUs (Intel Xeon).", "HSE06 single point with band energies (10 atoms, 24 k-points, bands at 2 k-points): 8 s on 16 vCPUs (Intel Xeon).", "Together these used 41 vCPU-minutes."]}}